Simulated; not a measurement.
{"formula": "CuMgO2", "space_group": "P2_1/m", "property": "band gap and magnetic moments under pressure", "method": {"name": "r²SCAN, from cells of slightly less and more volume with the shape and atoms relaxed, at 0 K", "program": "dft", "known_error": "In our tests of r²SCAN on nine mostly stiff crystals without moments, the gap's dE/d ln V was on average 1.0 eV from the measured one and its dE/dP 7 meV per GPa, though a soft crystal's error per GPa can be many times that, and those tests say nothing of a magnet's slopes."}, "notes": ["The remaining notes are on the crystal's structure and ground state.", "r²SCAN can choose the wrong magnetic order, or give one to a crystal that really has none."], "caution": "Some of these results are doubtful; see the notes after them.", "values": {"gap_slope_with_pressure_meV_per_GPa": -10.2, "gap_slope_with_log_volume_eV": 0.89, "least_direct_gap_slope_with_log_volume_eV": 0.93, "log_moment_slope_with_log_volume": 0.2, "hydrostatic_bulk_modulus_GPa": 86.7}, "structure": {"cell": {"a": 7.461, "b": 2.854, "c": 7.501, "beta": 97.56}, "sites": [["Cu", "2e", 0.0963, 0.25, 0.2126], ["Cu", "2e", 0.3102, 0.25, 0.942], ["Mg", "2e", 0.5437, 0.25, 0.6743], ["Mg", "2e", 0.8152, 0.25, 0.433], ["O", "2e", 0.022, 0.25, 0.6692], ["O", "2e", 0.3315, 0.25, 0.4583], ["O", "2e", 0.6106, 0.25, 0.2064], ["O", "2e", 0.763, 0.25, 0.8968]], "relaxed_in": "r²SCAN", "starting_structure": "a calculated one from the Alexandria database"}, "ground_state": {"method": "r²SCAN", "program": "dft", "energy_above_hull_meV_per_atom": 67, "band_gap_eV": 1.28, "magnetic_order": "antiferromagnetic"}, "notes_on_the_results": {"notes": ["With 2% less and more volume (steps of 0.02 in ln V), and the shape and atoms relaxed, in the same magnetic order, the pressure changes by +1.86 and −1.61 GPa, which is a bulk modulus of 86.7 GPa. Each 1% of volume changes a by 0.33%, b by 0.08% and c by 0.46%, and the angles too.", "The r²SCAN gap changes by −21 meV when squeezed and by +15 meV when stretched, so dE/d ln V is 0.89 eV and dE/dP is −10.2 meV per GPa.", "The least direct gap changes by −22 meV when squeezed and by +16 meV when stretched, so its dE/d ln V is 0.93 eV and its dE/dP is −10.7 meV per GPa.", "The integral of the spin density's size, which is 0.23 μB per atom, changes by −0.40% when squeezed and by +0.42% when stretched, so d ln m/d ln V is 0.20.", "A slope of under 1 eV in the volume is within the method's error, so even its sign is unsure.", "The remaining notes are on the crystal's structure and ground state.", "Another structure of this formula, one from the Materials Project in space group Cmme, lies 29 meV per atom below the crystal.", "Without a U, the gap in r²SCAN of a compound with moments on an open d shell can be several times too narrow."]}, "run_times": {"this_property": ["r²SCAN relaxation in a fixed cell, 7 runs (32 atoms, 120 k-points, spin-polarised): from 23 s (1 step) to 51 s (4 steps) on 16 vCPUs (AMD EPYC), summing to 4.4 min.", "r²SCAN single point with band energies, 3 runs (32 atoms, 120 k-points, bands at 46 k-points, spin-polarised): 17 to 34 s each on 16 vCPUs (AMD EPYC), summing to 82 s.", "Together these used 92 vCPU-minutes."]}}